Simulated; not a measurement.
{"title": "GeH₄(g) → GeH₃* + H*, at neighbouring atoms of two dimers in one row (bare Si and bare Ge) on Si(001)-2×1", "sort": "dissociative adsorption", "process": "epitaxy on Si from the vapour, or its doping, pretreatment or contamination", "equation": "GeH₄(g) → GeH₃* + H*", "surface": "Si(001)-2×1: rows of dimers, eight to a cell. It is clean. The site is neighbouring atoms of two dimers in one row (Si and Ge), which are bare. In the equation, * marks a group on the surface.", "molecules": ["germane"], "series": [{"series": "dissociative adsorption, as the site's atoms change (reaction: GeH₄(g) → GeH₃* + H*; crystal: Si; face: (001)-2×1; cover of the other sites: none; site: neighbouring atoms of two dimers in one row)", "what_changes": "the site's atoms", "here": "at neighbouring atoms of two dimers in one row (bare Si and bare Ge)"}, {"series": "dissociative adsorption, as the reaction changes (crystal: Si; face: (001)-2×1; cover of the other sites: none; at neighbouring atoms of two dimers in one row (bare Si and bare Ge))", "what_changes": "the reaction", "here": "GeH₄(g) → GeH₃* + H*"}, {"series": "dissociative adsorption, as the site changes (reaction: GeH₄(g) → GeH₃* + H*; crystal: Si; face: (001)-2×1; cover of the other sites: none; site's atoms: Si and Ge)", "what_changes": "the site", "here": "at neighbouring atoms of two dimers in one row (bare Si and bare Ge)"}], "method": {"slab": "The slab has 7 atomic layers, and was built at the bulk's r²SCAN+rVV10 lattice constants. Its lowest two layers are held, as is the underside's ending of H. The top's reconstruction and cover were chosen, and weren't tested against others. For this record DFT relaxed all but the 64 held atoms of the slab's 144 (GeSi₁₁₁H₃₂), in a periodic cell of 15.37 by 15.37 Å at 90° (2.36 nm²) that is 27.5 Å high.", "dft": "Plane-wave PAW DFT in our DFT code, with a cutoff of 510 eV (around which the plane waves fade out), the single k-point (0.25, 0.25), Gaussian smearing of 0.02 eV and a dipole correction. Each gas is one molecule in a box, at the same cutoff. Structures were converged on r²SCAN+rVV10's own forces, to 0.03 eV/Å unless a doubt says otherwise, by our optimiser, in which a learned potential only chooses the next point. Each energy is then a single point with a search for lower electronic states, magnetic ones included. The values in HSE06-D3(BJ), rev-vdW-DF2 and RPBE are such single points on r²SCAN+rVV10's structures, and not those methods' own minima or saddles. RPBE has no dispersion term, so can put a state that dispersion binds, as it does a large adsorbed molecule, far too high.", "search": "Paths were searched with the potential PET-MAD (PET-MAD-S 1.6, learned from r²SCAN without spin), with D3(BJ) added. From 2 choices of reacting atoms it relaxed 99 poses with the bonds half made, tried to climb from 10 of them to saddles, and drove the bonds from 10 other starts, and found 5 paths, repeats included. The choices were of these sorts: GeH₃ goes to the Si atom and H to the Ge atom; GeH₃ goes to the Ge atom and H to the Si atom. One of the lowest paths was then tried in DFT. Each saddle has a negative curvature in DFT, and was followed down on both sides. A lower path, or another reaction altogether, may exist. Any barrier between the gas and the path's start wasn't searched for in DFT.", "zero_point_terms": "They are harmonic, from the vibrations of 12 atoms at and around the reacting bonds, with all the others held. Each is for r²SCAN+rVV10's own states, and needn't suit a method whose value is between others.", "warnings": "The optimiser's points go through the program's interface for dynamics, which can warn of a trajectory's energy whenever the search jumps to an unrelated structure. A real change of electronic state at a given structure shows against its single point, and is then listed as a doubt."}, "known_errors": ["This sort of step missed our check against measurements. Against 3 measured activation energies of hydrides' and HCl's sticking on Si(001) and Ge(001), with zero-point terms added and the lowest of our mechanisms for each, r²SCAN+rVV10 was off by 0.33 eV on average (98% of their mean size), and too low in each. On the same structures the error was 0.26 eV (77%) in HSE06-D3(BJ), 0.21 eV (62%) in rev-vdW-DF2, 0.19 eV (57%) in RPBE. An apparent activation energy of sticking is only a rough measure of the saddle's energy from the gas.", "In 94 random steps of this kind, a second search with two to four times the tries found a path more than 0.1 eV lower, or one with no barrier, in 6, where barriers averaged 1.0 eV. Six slower ones hadn't ended, and neither search can find a mechanism that wasn't among its routes.", "On our structures, mostly of non-metals, VASP's single points repeated 133 of r²SCAN+rVV10's barriers to 0.008 eV on average (1% of their mean size), and 159 reaction energies to 0.012 eV (1%). A finer k-mesh moved such values by under 0.01 eV on average (under 1%), and by 0.17 eV at most.", "Energies are electronic ones, extrapolated to no smearing, with no zero-point, thermal or entropy terms and no spin–orbit coupling. They hold for this slab and coverage, and the slab's size wasn't varied for this case."], "doubts": ["Some of these results are doubtful; see the notes after them."], "reacting_bonds": {"site_and_mechanism": "GeH₃ goes to the Ge atom and H to the Si atom", "bonds_to_form": ["Ge145–Ge15", "H146–Si11"], "bonds_to_break": ["Ge145–H146"]}, "outcome": "One saddle was found on the path.", "values": [{"quantity": "barrier", "definition": "The energy of the saddle less that of the path's start.", "eV": {"r²SCAN+rVV10": 0.52, "HSE06-D3(BJ)": 0.62, "rev-vdW-DF2": 0.49, "RPBE": 0.38}, "agreement": "The slab's 3 methods with dispersion span 0.13 eV, or 25% of r²SCAN+rVV10's value.", "zero_point_term_to_add_eV": {"r²SCAN+rVV10": -0.06}}, {"quantity": "saddle's energy from the gas", "definition": "The energy of the saddle less that of the reactants apart. It's negative where the saddle lies below the gas's level.", "eV": {"r²SCAN+rVV10": 0.06, "HSE06-D3(BJ)": 0.04, "rev-vdW-DF2": 0.09, "RPBE": 0.51}, "agreement": "The slab's 3 methods with dispersion agree on the sign, and span 0.05 eV. RPBE, without dispersion, has the same sign as r²SCAN+rVV10.", "zero_point_term_to_add_eV": {"r²SCAN+rVV10": -0.02}}, {"quantity": "reverse barrier", "definition": "The energy of the saddle less that of the path's end.", "eV": {"r²SCAN+rVV10": 2.01, "HSE06-D3(BJ)": 2.0, "rev-vdW-DF2": 1.58, "RPBE": 1.62}, "agreement": "The slab's 3 methods with dispersion span 0.43 eV, or 21% of r²SCAN+rVV10's value.", "zero_point_term_to_add_eV": {"r²SCAN+rVV10": -0.08}}, {"quantity": "largest rise", "definition": "Each method's own largest rise from one state to a later one, between the reactants and the products, among the states that it calculated. In r²SCAN+rVV10 it's from the path's start to the saddle.", "eV": {"r²SCAN+rVV10": 0.52, "HSE06-D3(BJ)": 0.62, "rev-vdW-DF2": 0.49, "RPBE": 0.51}, "agreement": "The slab's 3 methods with dispersion span 0.13 eV, or 25% of r²SCAN+rVV10's value.", "zero_point_term_to_add_eV": {"r²SCAN+rVV10": -0.06}}, {"quantity": "adsorption energy", "definition": "The energy of the path's start less that of the reactants apart. It's negative where the gas binds, before it reacts. Only places near the reacting sites were searched.", "eV": {"r²SCAN+rVV10": -0.46, "HSE06-D3(BJ)": -0.59, "rev-vdW-DF2": -0.4, "RPBE": 0.13}, "agreement": "The slab's 3 methods with dispersion agree on the sign, and span 0.19 eV, or 41% of r²SCAN+rVV10's value. RPBE, without dispersion, has the opposite sign to r²SCAN+rVV10.", "zero_point_term_to_add_eV": {"r²SCAN+rVV10": 0.03}}, {"quantity": "reaction energy", "definition": "The energy of the path's end less that of the reactants apart. It's negative where the step releases energy. The product is the minimum in which this path ends, relaxed again from a start with unpaired spins, and may not be the lowest.", "eV": {"r²SCAN+rVV10": -1.95, "HSE06-D3(BJ)": -1.96, "rev-vdW-DF2": -1.49, "RPBE": -1.11}, "agreement": "The slab's 3 methods with dispersion agree on the sign, and span 0.47 eV, or 24% of r²SCAN+rVV10's value. RPBE, without dispersion, has the same sign as r²SCAN+rVV10.", "zero_point_term_to_add_eV": {"r²SCAN+rVV10": 0.05}}], "rate_constants": {"about": "log₁₀ of rates in s⁻¹ over one saddle at one site, by harmonic transition-state theory. Each takes its method's energies, and r²SCAN+rVV10's quantum vibrations of the atoms that the zero-point terms cover, with those under 50 cm⁻¹ raised to that. The spread is that of the methods with dispersion. It isn't the whole error, since tunnelling, other paths, anharmonic motion and the other atoms' entropy are left out. None is given where a barrier is too low for the theory, or from a molecule that the method binds by under 3kT. They haven't been checked against measurements, and aren't rates of growth or etching.", "tables": [{"of": "From the gas over the saddle. It's for a free site and an ideal gas at 1 Torr, and holds while adsorbed molecules mostly desorb again. None is given where they would mostly fill the site.", "rates": [{"celsius": 400, "log10_per_second": {"r²SCAN+rVV10": 2.1, "HSE06-D3(BJ)": 2.2, "rev-vdW-DF2": 1.8, "RPBE": -1.3}, "spread_in_decades": 0.4}, {"celsius": 600, "log10_per_second": {"r²SCAN+rVV10": 2.3, "HSE06-D3(BJ)": 2.4, "rev-vdW-DF2": 2.1, "RPBE": -0.3}, "spread_in_decades": 0.3}, {"celsius": 800, "log10_per_second": {"r²SCAN+rVV10": 2.5, "HSE06-D3(BJ)": 2.6, "rev-vdW-DF2": 2.3, "RPBE": 0.4}, "spread_in_decades": 0.3}, {"celsius": 1000, "log10_per_second": {"r²SCAN+rVV10": 2.7, "HSE06-D3(BJ)": 2.7, "rev-vdW-DF2": 2.5, "RPBE": 0.9}, "spread_in_decades": 0.2}]}, {"of": "From the path's start over the saddle. The molecule can desorb instead, so this doesn't rank gases by how readily they react.", "rates": [{"celsius": 400, "log10_per_second": {"r²SCAN+rVV10": 8.8, "HSE06-D3(BJ)": 8.0, "rev-vdW-DF2": 8.9, "RPBE": null}, "spread_in_decades": 0.9}, {"celsius": 600, "log10_per_second": {"r²SCAN+rVV10": 9.6, "HSE06-D3(BJ)": 9.0, "rev-vdW-DF2": 9.7, "RPBE": null}, "spread_in_decades": 0.7}, {"celsius": 800, "log10_per_second": {"r²SCAN+rVV10": 10.1, "HSE06-D3(BJ)": 9.6, "rev-vdW-DF2": 10.2, "RPBE": null}, "spread_in_decades": 0.6}, {"celsius": 1000, "log10_per_second": {"r²SCAN+rVV10": 10.5, "HSE06-D3(BJ)": 10.1, "rev-vdW-DF2": 10.6, "RPBE": null}, "spread_in_decades": 0.5}]}, {"of": "Backwards from the path's end over the saddle.", "rates": [{"celsius": 400, "log10_per_second": {"r²SCAN+rVV10": -1.9, "HSE06-D3(BJ)": -1.8, "rev-vdW-DF2": 1.3, "RPBE": 1.0}, "spread_in_decades": 3.2}, {"celsius": 600, "log10_per_second": {"r²SCAN+rVV10": 1.5, "HSE06-D3(BJ)": 1.5, "rev-vdW-DF2": 3.9, "RPBE": 3.7}, "spread_in_decades": 2.4}, {"celsius": 800, "log10_per_second": {"r²SCAN+rVV10": 3.6, "HSE06-D3(BJ)": 3.6, "rev-vdW-DF2": 5.6, "RPBE": 5.4}, "spread_in_decades": 2.0}, {"celsius": 1000, "log10_per_second": {"r²SCAN+rVV10": 5.0, "HSE06-D3(BJ)": 5.1, "rev-vdW-DF2": 6.7, "RPBE": 6.6}, "spread_in_decades": 1.7}]}]}, "notes": ["HSE06-D3(BJ)'s values are less sure, since the program warned of the surface before the step, the path's start, the saddle and the path's end (dispersion reference change)."], "states": {"about": "All of these are r²SCAN+rVV10's, unless a key names another method. An atom's number is its place in the cell, and a bonded neighbour is any atom within about 1.3 times the sum of the covalent radii, which at a saddle can be a mere contact. Energies count from the surface before the step, with any arriving gas far away. An imaginary wavenumber is from DFT's curvature along a direction that the optimiser's model gave, so its size is a lower limit. Stiff vibrations are the harmonic ones above 1300 cm⁻¹, of the atoms around the reacting bonds alone. Bader's charges are left out where their basins were doubtful, and on a slab with covalent bonds between like atoms, where their signs can mislead. Löwdin's are on another scale, and are too positive by the electrons that their orbitals miss, as their mean shows. Atoms' moments are Hirshfeld's. A slab's gap and edges are those of the whole thin slab at its k-points, surface states and underside included, so they aren't the material's own. Those points omit Γ, so they can overstate even the slab's gap, and serve only to compare states. Where a molecule has no bound empty level, its LUMO is a state of its box. The dipole is the whole cell's, and is positive where its positive end is on top.", "in_order": [{"state": "the surface before the step", "is": "a minimum", "bonded_neighbours_Å": {"Si11": "Si27 2.32, Si23 2.33, Si12 2.34", "Ge15": "Si16 2.45, Si27 2.47, Si31 2.47"}, "loewdin_charges_e": {"Si11": 0.24, "Ge15": -0.16, "mean of all atoms": 0.04}, "gap_eV": {"r²SCAN+rVV10": 0.59, "HSE06-D3(BJ)": 0.97}, "band_edges_from_the_vacuum_eV": {"r²SCAN+rVV10": {"highest_filled": -5.33, "lowest_empty": -4.74}, "HSE06-D3(BJ)": {"highest_filled": -5.49, "lowest_empty": -4.53}}, "dipole_e_Å": -0.3}, {"state": "the arriving gas", "is": "a molecule of GeH₄", "lengths_Å": {"Ge145–H146": 1.52}, "stiff_vibrations_per_cm": [2165, 2175, 2176, 2176], "bonded_neighbours_Å": {"Ge145": "H146 1.52, H149 1.52, H148 1.52, H147 1.52", "H146": "Ge145 1.52"}, "loewdin_charges_e": {"Ge145": 0.39, "H146": -0.04, "mean of all atoms": 0.04}, "homo_lumo_gap_eV": {"r²SCAN+rVV10": 8.5, "HSE06-D3(BJ)": 8.66}}, {"state": "the path's start", "is": "a minimum", "energy_eV": -0.46, "lengths_Å": {"Ge145–Ge15": 4.5, "H146–Si11": 1.78, "Ge145–H146": 1.62}, "stiff_vibrations_per_cm": [1678, 2161, 2198, 2214], "bonded_neighbours_Å": {"Si11": "H146 1.78, Si27 2.35, Si23 2.35, Si12 2.40", "Ge15": "Si16 2.44, Si31 2.46, Si27 2.47", "Ge145": "H148 1.51, H147 1.51, H149 1.52, H146 1.62", "H146": "Ge145 1.62, Si11 1.78"}, "loewdin_charges_e": {"Si11": 0.23, "Ge15": -0.2, "Ge145": 0.51, "H146": -0.06, "mean of all atoms": 0.04}, "gap_eV": {"r²SCAN+rVV10": 0.61, "HSE06-D3(BJ)": 0.99}, "dipole_e_Å": 0.02}, {"state": "the saddle", "is": "a saddle", "energy_eV": 0.06, "lengths_Å": {"Ge145–Ge15": 3.01, "H146–Si11": 1.68, "Ge145–H146": 1.81}, "angles_deg": {"H146–Ge145–Ge15": 73, "Ge145–H146–Si11": 167}, "imaginary_wavenumber_per_cm": 222, "stiff_vibrations_per_cm": [1375, 2097, 2118, 2153], "bonded_neighbours_Å": {"Si11": "H146 1.68, Si27 2.33, Si23 2.38, Si12 2.43", "Ge15": "Si27 2.40, Si16 2.44, Si31 2.46, Ge145 3.01", "Ge145": "H149 1.52, H147 1.52, H148 1.53, H146 1.81, Ge15 3.01", "H146": "Si11 1.68, Ge145 1.81"}, "loewdin_charges_e": {"Si11": 0.2, "Ge15": -0.15, "Ge145": 0.42, "H146": -0.08, "mean of all atoms": 0.04}, "gap_eV": {"r²SCAN+rVV10": 0.57, "HSE06-D3(BJ)": 0.93}, "dipole_e_Å": -0.1}, {"state": "the path's end", "is": "a minimum", "energy_eV": -1.95, "lengths_Å": {"Ge145–Ge15": 2.41, "H146–Si11": 1.49, "Ge145–H146": 4.06}, "stiff_vibrations_per_cm": [2110, 2135, 2147, 2162], "bonded_neighbours_Å": {"Si11": "H146 1.49, Si27 2.35, Si23 2.35, Si12 2.40", "Ge15": "Si31 2.40, Si27 2.40, Si16 2.44, Ge145 2.41", "Ge145": "H148 1.52, H149 1.52, H147 1.53, Ge15 2.41", "H146": "Si11 1.49"}, "loewdin_charges_e": {"Si11": 0.16, "Ge15": -0.05, "Ge145": 0.3, "H146": -0.04, "mean of all atoms": 0.04}, "moments_muB": {"cell": 0.0, "Si16": -0.56, "Si12": 0.56}, "gap_eV": {"r²SCAN+rVV10": 0.58, "HSE06-D3(BJ)": 0.94}, "dipole_e_Å": -0.16}]}, "structures": {"about": "Positions in Å of the reacting groups and the atoms that hold them, with the vacuum along +z. The slab is periodic in its plane, so two bonded atoms may be printed a cell apart. The minima and saddles are r²SCAN+rVV10's.", "the path's start": "Si11 8.62 7.69 14.69; Si12 10.94 7.69 15.31; Ge15 8.26 11.51 15.39; Si16 10.55 11.52 14.55; Si23 7.82 5.67 13.77; Si27 7.80 9.69 13.79; Si31 7.78 13.34 13.81; Ge145 6.53 7.66 16.94; H146 8.05 7.67 16.38; H147 5.93 8.96 16.45; H148 5.92 6.41 16.36; H149 6.74 7.61 18.45", "the saddle": "Si11 8.55 7.78 14.81; Si12 10.93 7.72 15.31; Ge15 8.30 11.36 15.18; Si16 10.64 11.48 14.53; Si23 7.79 5.73 13.88; Si27 7.82 9.62 13.59; Si31 7.74 13.35 13.85; Ge145 7.21 9.65 17.41; H146 7.98 8.54 16.19; H147 5.84 9.97 16.85; H148 7.12 8.37 18.25; H149 7.79 10.72 18.32", "the path's end": "Si11 8.36 7.66 14.98; Si12 10.76 7.69 14.94; Ge15 8.41 11.53 15.04; Si16 10.85 11.56 14.94; Si23 7.80 5.70 13.80; Si27 7.78 9.59 13.76; Si31 7.78 13.44 13.74; Ge145 7.39 11.63 17.22; H146 7.85 7.68 16.39; H147 5.87 11.53 17.04; H148 7.86 10.48 18.11; H149 7.72 12.96 17.89"}, "notes_on_the_results": {"doubts": ["A further relaxation, which began with an unpaired electron on each lone dangling bond, lowered the path's end by 0.19 eV in r²SCAN+rVV10, and the values use that form. The way to it wasn't calculated, and any other state with two such bonds may be too high by about as much."]}, "run_times": ["relaxations with the learned potential PET-MAD and D3(BJ) (144 atoms): 31 s on 8 vCPUs (Intel Xeon).", "r²SCAN+rVV10 relaxation in our DFT code, with the learned potential PET-MAD choosing the steps, 7 runs (144 to 151 atoms): 48 to 694 s each on 16 vCPUs (AMD EPYC, Intel Xeon).", "r²SCAN+rVV10 single point in our DFT code, with a search for lower electronic states, 9 runs (144 to 149 atoms): 135 to 327 s each on 16 vCPUs (AMD EPYC, Intel Xeon).", "search for the step's paths with the learned potential PET-MAD and D3(BJ) (149 atoms): 1,562 s on 16 vCPUs (AMD EPYC).", "r²SCAN+rVV10 relaxation of a molecule in our DFT code, with the learned potential PET-MAD choosing the steps (5 atoms): 18 s on 8 vCPUs (AMD EPYC).", "r²SCAN+rVV10 single point of a molecule in our DFT code, with a search for lower electronic states (5 atoms): 19 s on 8 vCPUs (AMD EPYC).", "r²SCAN+rVV10 search for saddles and their ends in our DFT code, with the learned potential PET-MAD choosing the steps (149 atoms): 517 s on 16 vCPUs (AMD EPYC).", "rev-vdW-DF2 single point of a molecule in our DFT code, with a search for lower electronic states (5 atoms): 11 s on 8 vCPUs (AMD EPYC).", "RPBE single point of a molecule in our DFT code, with a search for lower electronic states (5 atoms): 6 s on 8 vCPUs (AMD EPYC).", "HSE06-D3(BJ) single point of a molecule in our DFT code, with a search for lower electronic states (5 atoms): 16 s on 8 vCPUs (AMD EPYC).", "rev-vdW-DF2 single point in our DFT code, with a search for lower electronic states (144 atoms): 75 s on 16 vCPUs (AMD EPYC).", "RPBE single point in our DFT code, with a search for lower electronic states (144 atoms): 50 s on 16 vCPUs (AMD EPYC).", "HSE06-D3(BJ) single point in our DFT code, with a search for lower electronic states (144 atoms): 21 s on one H200.", "rev-vdW-DF2 single points on 3 structures in our DFT code, with a search for lower electronic states (149 atoms): 426 s on 16 vCPUs (Intel Xeon).", "RPBE single points on 3 structures in our DFT code, with a search for lower electronic states (149 atoms): 277 s on 16 vCPUs (AMD EPYC).", "HSE06-D3(BJ) single points on 3 structures in our DFT code, with a search for lower electronic states (149 atoms): 4,252 s on 16 vCPUs (Intel Xeon).", "r²SCAN+rVV10 force constants by finite differences in our DFT code, 4 runs (144 to 149 atoms): 429 to 3,246 s each on 16 vCPUs (AMD EPYC).", "r²SCAN+rVV10 force constants by finite differences in our DFT code (5 atoms): 53 s on 8 vCPUs (AMD EPYC)."]}